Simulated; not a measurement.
{"formula": "MgPd5Bi", "space_group": "P4/mmm", "property": "plasma frequency and Fermi velocity", "method": {"name": "r²SCAN", "program": "The DFT code and BoltzTraP2 26.3.1", "known_error": "In our tests on 28 metals, its plasma frequencies missed the measured ones by 13% in the median and were mostly too high, most of all in the magnets Fe and FeSn, at 1.7 and 2.6 times the measured."}, "notes": ["BoltzTraP2 interpolated the bands from 1014 irreducible k-points. The sums over the Fermi surface are at 300 K, without spin–orbit coupling. The plasma frequency is Drude's, unscreened. All electrons are taken to have one mean free path λ, which isn't calculated. Correlations that make electrons heavier are left out."], "structure": {"cell": {"a": 3.98, "c": 7.706}, "sites": [["Mg", "1a", 0, 0, 0], ["Pd", "1c", 0.5, 0.5, 0], ["Pd", "4i", 0, 0.5, 0.2517], ["Bi", "1d", 0.5, 0.5, 0.5]], "relaxed_in": "r²SCAN", "starting_structure": "a calculated one, made by putting other elements into a structure from the Materials Project or the Crystallography Open Database and relaxing it with the learned potential PET-OMat"}, "values": {"plasma_frequency_eV": 4.82, "rms_fermi_velocity_1e5_m_per_s": 6.65, "resistivity_times_mean_free_path_1e-16_ohm_m2": 15.9, "lowest_plasma_frequency_eV": 4.49, "highest_plasma_frequency_eV": 5.42, "resistivity_times_mean_free_path_along_best_axis_1e-16_ohm_m2": 14.2, "resistivity_times_mean_free_path_along_worst_axis_1e-16_ohm_m2": 16.9}, "ground_state": {"method": "r²SCAN", "program": "dft", "energy_above_hull_meV_per_atom": 10, "magnetic_order": "none"}, "notes_on_the_results": {"notes": ["The plasma frequency is 4.49 eV in the ab plane and 5.42 along c, with a root mean square of 4.82. On their own k-mesh, these sums have 0.35 states per eV and atom at the Fermi level.", "The resistivity times λ is 16.9 × 10⁻¹⁶ Ω m² in the ab plane and 14.2 along c, with a harmonic mean of 15.9."]}, "run_times": {"this_property": ["r²SCAN single point with band energies, 2 runs (7 atoms, 384 k-points): 13 s (bands at 72 k-points) and 21 s (bands at 168 k-points) on 4 vCPUs (AMD EPYC).", "r²SCAN single point with band energies, 5 runs (7 atoms, 384 k-points): from 7 s (bands at 320 k-points) to 13 s (bands at 1,014 k-points) on 16 vCPUs (AMD EPYC), summing to 47 s.", "BoltzTraP2, band interpolation and Boltzmann transport, 4 runs (7 atoms, 5 bands): from 9 s (72 irreducible k-points) to 17 s (1,014 irreducible k-points) on 4 vCPUs (Intel Xeon), summing to 46 s.", "Together these used 18 vCPU-minutes."]}}